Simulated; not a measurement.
{"title": "ClF₃ breaking its Cl–F bond, on bare Si(111), with adatoms and rest atoms (2×2)", "sort": "an etchant's dissociation", "process": "chemical etching, by neutral molecules or atoms in a vacuum, with no ions, light or solvent", "equation": "the surface + ClF₃(g) → ClF₂ (on 1 Si) + F (on 1 Si)", "notation": "A star marks an atom that is bound to the rest of the solid, a dot a dangling bond, and (g) one molecule or atom in the gas.", "surface": "bare Si(111), with adatoms and rest atoms (2×2).", "molecules": ["ClF₃, chlorine trifluoride"], "series": [{"series": "A molecule breaks one of its bonds on a bare surface (the surface: bare Si(111), with adatoms and rest atoms (2×2))", "what_changes": "the etchant", "here": "ClF₃"}, {"series": "A molecule breaks one of its bonds on a bare surface (the etchant: ClF₃)", "what_changes": "the surface and its site", "here": "bare Si(111), with adatoms and rest atoms (2×2)"}], "method": {"slab": "The slab was cut from the bulk crystal, with 3 bilayers, adatoms on T4 sites and an H-capped back. The lowest bilayer and its H are held. For this record DFT relaxed all but the 36 held atoms of the slab's 87 (Si₇₅H₁₂), in a periodic cell of 13.31 by 13.31 Å at 120° (1.54 nm²) that is 27.5 Å high.", "dft": "Plane-wave PAW DFT, with a cutoff of 570 eV (around which the plane waves fade out), a 2×2 mesh of k-points shifted from Γ by 0.5 and 0.5 of a step, Gaussian smearing of 0.01 eV and a dipole correction. Each gas is one molecule in a box, at the same cutoff. Structures were converged on r²SCAN+rVV10's own forces, to 0.03 eV/Å unless a doubt says otherwise, by our optimiser, in which a learned potential only chooses the next point. Each energy is then a single point with a search for lower electronic states, magnetic ones included. The values in HSE06-D3(BJ), rev-vdW-DF2 and RPBE are such single points on r²SCAN+rVV10's structures, and not those methods' own minima or saddles. RPBE has no dispersion term, so can put a state that dispersion binds, as it does a large adsorbed molecule, far too high.", "search": "Paths were searched with the potential PET-MAD (PET-MAD-S 1.6, learned from r²SCAN without spin), with D3(BJ) added. From 8 choices of reacting atoms it relaxed 114 poses with the bonds half made, tried to climb from 17 of them to saddles, and drove the bonds from 10 other starts, and found 14 paths, repeats included. The choices were of these sorts: with only F drawn to Si; with F drawn to Si and Cl to Si. One of the lowest paths was then tried in DFT. A lower path, or another reaction altogether, may exist. Any barrier between the gas and the path's start wasn't searched for in DFT. Beside those counts, a second search from 28 new starts, with another learned potential, offered DFT no further path. The lowest product was sought from poses of the whole gas, and then by 574 relaxations in another learned potential, with the fragments set down at random sites or as in like cases' products. DFT relaxed 3 of the forms that those searches gave, and 1 more, built by rule from this or like cases' products. The times that are listed leave out those searches' runs on the potentials.", "zero_point_terms": "They are harmonic, from the vibrations of 13 atoms at and around the reacting bonds, with all the others held."}, "known_errors": ["This sort of step hasn't been checked against measurements. Where 17 saddles from the same search were set against experiments, mostly for small molecules on silicon and metals, r²SCAN+rVV10's energy from the gas was off by 0.38 eV on average (70% of their mean size), and too low in 16.", "In a random 44 steps with a whole barrier, a harder search from another seed moved that by a mean 0.04 eV (3%), and lowered no highest saddle by over 0.05 eV, but in two it found only a barrier 0.3 or 0.5 eV (5 or 48%) higher. Of eight with a partial or stray path, it lowered one by 1.05 eV (75% of those barriers' mean). Of 11 with no barrier, it gave a saddle in one. ", "Energies are electronic ones, extrapolated to no smearing, with no zero-point, thermal or entropy terms and no spin–orbit coupling. They hold for this slab and coverage, and the slab's size wasn't varied for this case."], "doubts": ["Some of these results are doubtful; see the notes after them."], "reacting_bonds": {"mechanism_searched": "One Cl–F bond parts. The halves were drawn towards open atoms of the surface, but are free to end anywhere, or to part further.", "site_and_mechanism": "with F drawn to Si and Cl to Si", "bonds_to_break": ["F90–Cl88"], "pairs_that_the_search_drew_together": ["Si73–F90", "Si62–Cl88"]}, "outcome": "No barrier was found along this path. DFT followed it downhill to the reacted state. It starts 0.53 eV below the reactants apart, with the gas's nearest atom 3.6 Å from one of the surface's. Off the path, one of the potential's adsorbed complexes fell in DFT to Cl (on 1 Si) + 3 F (each on 1 Si), for a lower reaction energy, of -12.23 eV in r²SCAN+rVV10, which includes any change in the surface's own bonds.", "values": [{"quantity": "barrier from the path's start to its end", "definition": "No saddle was found, in r²SCAN+rVV10. The other methods didn't test that.", "eV": {"r²SCAN+rVV10": 0.0}}, {"quantity": "reaction energy", "definition": "The energy of the path's end less that of the reactants apart. It's negative where the step releases energy. The product is the minimum in which this path ends, and may not be the lowest.", "eV": {"r²SCAN+rVV10": -6.79, "HSE06-D3(BJ)": -6.78, "rev-vdW-DF2": -6.41, "RPBE": -5.77}, "agreement": "The slab's 3 methods with dispersion agree on the sign, and span 0.38 eV, or 6% of r²SCAN+rVV10's value. RPBE, without dispersion, has the same sign as r²SCAN+rVV10.", "zero_point_term_to_add_eV": {"r²SCAN+rVV10": 0.04}}], "notes": ["A separate search over sites and conformers found no product of this equation alone that lies more than 0.05 eV below this path's."], "states": {"about": "All of these are r²SCAN+rVV10's, unless a key names another method. An atom's number is its place in the cell, and a bonded neighbour is any atom within about 1.3 times the sum of the covalent radii, which at a saddle can be a mere contact. Energies count from the surface before the step, with any arriving gas far away. Bader's charges are left out where their basins were doubtful, and on a slab with covalent bonds between like atoms, where their signs can mislead. Löwdin's are on another scale, and are too positive by the electrons that their orbitals miss, as their mean shows. A slab's gap and edges are those of the whole thin slab at its k-points, surface states and underside included, so they aren't the material's own. Those points omit Γ, so they can overstate even the slab's gap, and serve only to compare states. Where a molecule has no bound empty level, its LUMO is a state of its box. The dipole is the whole cell's, and is positive where its positive end is on top.", "in_order": [{"state": "the surface before the step", "is": "a minimum", "bonded_neighbours_Å": {"Si62": "Si59 2.35, Si51 2.35, Si50 2.35", "Si73": "Si49 2.40, Si64 2.47, Si61 2.47, Si65 2.47"}, "loewdin_charges_e": {"Si62": -0.18, "Si73": 0.15, "mean of all atoms": 0.04}, "gap_eV": {"r²SCAN+rVV10": 0.81, "HSE06-D3(BJ)": 1.13}, "band_edges_from_the_vacuum_eV": {"r²SCAN+rVV10": {"highest_filled": -5.11, "lowest_empty": -4.31}, "HSE06-D3(BJ)": {"highest_filled": -5.25, "lowest_empty": -4.11}}, "dipole_e_Å": -0.2}, {"state": "the arriving gas", "is": "a molecule of ClF₃", "lengths_Å": {"F90–Cl88": 1.61}, "bonded_neighbours_Å": {"Cl88": "F90 1.61, F89 1.71, F91 1.71", "F90": "Cl88 1.61"}, "loewdin_charges_e": {"Cl88": 1.3, "F90": -0.25, "mean of all atoms": 0.07}, "homo_lumo_gap_eV": {"r²SCAN+rVV10": 3.45, "HSE06-D3(BJ)": 5.12}}, {"state": "the path's start", "is": "no minimum, but the point from which DFT's free relaxation began, as the potential's search placed it", "energy_eV": -0.53, "lengths_Å": {"F90–Cl88": 1.71, "Si73–F90": 4.44, "Si62–Cl88": 3.6}}, {"state": "the path's end", "is": "a minimum", "energy_eV": -6.79, "lengths_Å": {"F90–Cl88": 4.43, "Si73–F90": 1.6, "Si62–Cl88": 2.25}, "bonded_neighbours_Å": {"Si62": "Cl88 2.25, Si50 2.33, Si59 2.33, Si51 2.33", "Si73": "F90 1.60, Si65 2.45, Si61 2.45, Si64 2.46, Si49 2.63", "Cl88": "F91 1.79, F89 1.84, Si62 2.25", "F90": "Si73 1.60"}, "loewdin_charges_e": {"Si62": 0.35, "Si73": 0.74, "Cl88": 0.61, "F90": -0.45, "mean of all atoms": 0.05}, "gap_eV": {"r²SCAN+rVV10": 0.72, "HSE06-D3(BJ)": 1.04}, "dipole_e_Å": -0.47}]}, "structures": {"about": "Positions in Å of the reacting groups and the atoms that hold them, with the vacuum along +z. The minima and saddles are r²SCAN+rVV10's. The slab is periodic in its plane, so two bonded atoms may be printed a cell apart.", "the path's start": "Si49 4.46 -3.86 13.35; Si50 4.34 -0.03 13.94; Si51 1.20 1.77 13.98; Si59 1.19 -1.85 13.94; Si61 2.35 -3.88 14.48; Si62 2.26 -0.07 15.05; Si64 5.51 -5.70 14.46; Si65 5.52 -2.05 14.48; Si73 4.46 -3.87 15.75; Cl88 3.08 -1.42 18.28; F89 1.55 -2.23 18.47; F90 3.56 -2.16 19.75; F91 4.67 -0.69 18.23", "the path's end": "Si49 4.45 -3.85 13.31; Si50 4.49 -0.03 13.89; Si51 1.10 1.95 13.89; Si59 1.12 -1.97 13.90; Si61 2.44 -3.88 14.55; Si62 2.24 0.00 14.47; Si64 5.46 -5.60 14.54; Si65 5.48 -2.12 14.54; Si73 4.45 -3.84 15.94; Cl88 2.36 0.00 16.72; F89 0.53 -0.09 16.59; F90 4.44 -3.82 17.54; F91 4.15 0.09 16.76"}, "notes_on_the_results": {"doubts": ["The (2×2) pattern is a model of the real face's larger 7×7 reconstruction."]}, "run_times": ["search for the step's paths with the learned potential PET-MAD and D3(BJ) (91 atoms): 1,759 s on 16 vCPUs (Intel Xeon).", "starts for a second search with the learned potential PET-MAD and D3(BJ) (91 atoms): 199 s on 8 vCPUs (Intel Xeon).", "searches for saddles and their ends with a learned potential, and not DFT (91 atoms): 119 s on one shared H100.", "r²SCAN+rVV10 relaxation, with the learned potential PET-MAD choosing the steps, 7 runs (87 to 91 atoms): 77 to 565 s each on 16 vCPUs (AMD EPYC, AMD EPYC 9755, Intel Xeon, Intel Xeon 6975P-C).", "r²SCAN+rVV10 single point, with a search for lower electronic states, 9 runs (87 to 91 atoms): 148 to 756 s each on 16 vCPUs (AMD EPYC, AMD EPYC 9755, Intel Xeon, Intel Xeon 6975P-C).", "r²SCAN+rVV10 relaxation of a molecule in the DFT code, with the learned potential PET-MAD choosing the steps (4 atoms): 16 s on 8 vCPUs (AMD EPYC).", "r²SCAN+rVV10 single point of a molecule in the DFT code, with a search for lower electronic states (4 atoms): 16 s on 8 vCPUs (AMD EPYC).", "r²SCAN+rVV10 search for saddles and their ends in the DFT code, with the learned potential PET-MAD choosing the steps (91 atoms): 447 s on 16 vCPUs (AMD EPYC).", "rev-vdW-DF2 single point of a molecule in the DFT code, with a search for lower electronic states (4 atoms): 15 s on 8 vCPUs (AMD EPYC).", "RPBE single point of a molecule in the DFT code, with a search for lower electronic states (4 atoms): 6 s on 8 vCPUs (AMD EPYC).", "HSE06-D3(BJ) single point of a molecule in the DFT code, with a search for lower electronic states (4 atoms): 34 s on 8 vCPUs (Intel Xeon).", "rev-vdW-DF2 single point, with a search for lower electronic states, 2 runs (87 to 91 atoms): 94 to 175 s each on 16 vCPUs (AMD EPYC, AMD EPYC 9755).", "RPBE single point, with a search for lower electronic states, 2 runs (87 to 91 atoms): 148 to 164 s each on 16 vCPUs (AMD EPYC 9755, Intel Xeon).", "HSE06-D3(BJ) single point, with a search for lower electronic states, 2 runs (87 to 91 atoms): 433 to 466 s each on 16 vCPUs (AMD EPYC).", "r²SCAN+rVV10 force constants by finite differences in the DFT code, 2 runs (87 to 91 atoms): 579 to 847 s each on 16 vCPUs (AMD EPYC).", "r²SCAN+rVV10 force constants by finite differences in the DFT code (4 atoms): 137 s on 8 vCPUs (Intel Xeon)."]}